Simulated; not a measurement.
{"series": "Permittivity and gap: rutile TiO₂ with n times 1 S for O, with its cations in a quasi-random order, stress-free", "what_changes": "the share", "about": "These values are gathered from the members' own records, and the series may have further members that aren't given here. A pair of members is compared in the methods that have both. The methods disagree on it if two put it in opposite orders, each by more than any stated margin, and it's otherwise too close to tell if one is within that margin. Signs are counted likewise. A percentage is null where the mean size is within the margin. Agreement between methods doesn't show that they're right.", "quantities": [{"quantity": "1000 over the mean static permittivity", "methods_and_checks": [{"for": ["n = 0"], "about": "DFT in VASP at 0 K, in small ordered cells, from structures that the learned potential PET-MAD proposed. Each functional has its own relaxations. A ferroelectric cell's permittivity is that of one frozen domain. So a dopant or strain that makes it more polar can lower it here, and yet raise it at room temperature, by bringing the Curie point nearer. No such permittivity has a check against measurements. Of the checks against measurements that bear on such cells, r²SCAN+rVV10 passed 1 and missed 2, as the members' records say. Undoped rutile TiO₂ is much too soft here. Its permittivity in r²SCAN+rVV10 is about 270 along a and 440 along c, against a measured 90 and 167 at room temperature, and 115 and 251 at 4 K (Samara and Peercy). So it probably turns polar too readily with strain or dopants. In PBEsol even the stress-free crystal distorts, by its vibration at (½, ½, ¼), which the real one doesn't."}, {"for": ["n = 1 in 16 formula units, Ti₁₆O₃₁S", "n = 1 in 8 formula units, Ti₈O₁₅S"], "about": "DFT in VASP at 0 K, in small ordered cells, from structures that the learned potential PET-MAD proposed. Each functional has its own relaxations. A ferroelectric cell's permittivity is that of one frozen domain. So a dopant or strain that makes it more polar can lower it here, and yet raise it at room temperature, by bringing the Curie point nearer. No such permittivity has a check against measurements. Of the checks against measurements that bear on such cells, r²SCAN+rVV10 passed 1 and missed 3, as the members' records say. It missed the check of changes with doping and alloying. A doped cell is one arrangement in one shape of cell, either of which can decide the sign of a change. Undoped rutile TiO₂ is much too soft here. Its permittivity in r²SCAN+rVV10 is about 270 along a and 440 along c, against a measured 90 and 167 at room temperature, and 115 and 251 at 4 K (Samara and Peercy). So it probably turns polar too readily with strain or dopants. In PBEsol even the stress-free crystal distorts, by its vibration at (½, ½, ¼), which the real one doesn't."}], "members": [{"member": "n = 0", "note": "Its own record lists a doubt.", "r²SCAN+rVV10": 3.1, "PBEsol": 2.1, "LDA": 4.1}, {"member": "n = 1 in 16 formula units, Ti₁₆O₃₁S", "note": "By formal charges, its ions' shifts give a polarisation in µC/cm² of 4.1 in r²SCAN+rVV10, 4.8 in PBEsol and 2.7 in the LDA. Its own record lists a doubt.", "r²SCAN+rVV10": 3.8, "PBEsol": 2.4, "LDA": 3.5}, {"member": "n = 1 in 8 formula units, Ti₈O₁₅S", "note": "By formal charges, its ions' shifts give a polarisation in µC/cm² of 28.7 in r²SCAN+rVV10, 31.7 in PBEsol and 23.7 in the LDA. Its own record lists a doubt.", "r²SCAN+rVV10": 12.5, "PBEsol": 13.7, "LDA": 11.4}], "agreement": {"margin": 0.4, "all methods": {"on_each_member's_sign": {"agree": 3, "disagree": 0}, "on_each_pair's_order": {"agree": 2, "disagree": 1}}, "PBEsol against r²SCAN+rVV10": {"on_each_member's_sign": {"agree": 3, "disagree": 0}, "on_each_pair's_order": {"agree": 2, "disagree": 0, "too_close_to_tell": 1}, "mean_difference": -0.4, "mean_absolute_difference_as_percent_of_the_mean_size": 18.6, "mean_absolute_difference_in_changes_between_members_as_percent_of_their_mean_size": 27.7}, "LDA against r²SCAN+rVV10": {"on_each_member's_sign": {"agree": 3, "disagree": 0}, "on_each_pair's_order": {"agree": 2, "disagree": 1}, "mean_difference": -0.133, "mean_absolute_difference_as_percent_of_the_mean_size": 12.4, "mean_absolute_difference_in_changes_between_members_as_percent_of_their_mean_size": 22.3}}}, {"quantity": "the permittivity between fields of ±1 MV/cm along the most polarisable axis", "methods_and_checks": [{"for": ["n = 0"], "about": "DFT in VASP at 0 K, in small ordered cells, from structures that the learned potential PET-MAD proposed. Each functional has its own relaxations. Of the checks against measurements that bear on such cells, r²SCAN+rVV10 passed none and missed 1, as the members' records say."}, {"for": ["n = 1 in 16 formula units, Ti₁₆O₃₁S", "n = 1 in 8 formula units, Ti₈O₁₅S"], "about": "DFT in VASP at 0 K, in small ordered cells, from structures that the learned potential PET-MAD proposed. Each functional has its own relaxations. Of the checks against measurements that bear on such cells, r²SCAN+rVV10 passed none and missed 1, as the members' records say. A doped cell is one arrangement in one shape of cell, either of which can decide the sign of a change."}], "members": [{"member": "n = 0", "note": "Its own record lists a doubt.", "r²SCAN+rVV10": 304.0, "PBEsol": 415.0, "LDA": 272.0}, {"member": "n = 1 in 16 formula units, Ti₁₆O₃₁S", "note": "Its own record lists a doubt.", "r²SCAN+rVV10": 249.0, "PBEsol": 287.0, "LDA": 268.0}, {"member": "n = 1 in 8 formula units, Ti₈O₁₅S", "note": "Its own record lists a doubt.", "r²SCAN+rVV10": 105.0, "PBEsol": 96.1, "LDA": 132.0}], "agreement": {"margin": 8.2, "all methods": {"on_each_member's_sign": {"agree": 3, "disagree": 0}, "on_each_pair's_order": {"agree": 2, "disagree": 0, "too_close_to_tell": 1}}, "PBEsol against r²SCAN+rVV10": {"on_each_member's_sign": {"agree": 3, "disagree": 0}, "on_each_pair's_order": {"agree": 3, "disagree": 0}, "mean_difference": 46.7, "mean_absolute_difference_as_percent_of_the_mean_size": 24.0, "mean_absolute_difference_in_changes_between_members_as_percent_of_their_mean_size": 60.3}, "LDA against r²SCAN+rVV10": {"on_each_member's_sign": {"agree": 3, "disagree": 0}, "on_each_pair's_order": {"agree": 2, "disagree": 0, "too_close_to_tell": 1}, "mean_difference": 4.67, "mean_absolute_difference_as_percent_of_the_mean_size": 11.9, "mean_absolute_difference_in_changes_between_members_as_percent_of_their_mean_size": 29.6}}}, {"quantity": "the gap, in eV", "methods_and_checks": [{"for": ["n = 0"], "about": "DFT in VASP at 0 K, in small ordered cells, from structures that the learned potential PET-MAD proposed. Each functional has its own relaxations, but for the hybrids and any G₀W₀, which are on the r²SCAN+rVV10 structures. Of the checks against measurements that bear on such cells, HSE06 passed 1 and missed none, as the members' records say."}, {"for": ["n = 1 in 16 formula units, Ti₁₆O₃₁S", "n = 1 in 8 formula units, Ti₈O₁₅S"], "about": "DFT in VASP at 0 K, in small ordered cells, from structures that the learned potential PET-MAD proposed. Each functional has its own relaxations, but for the hybrids and any G₀W₀, which are on the r²SCAN+rVV10 structures. Of the checks against measurements that bear on such cells, HSE06 passed 1 and missed none, as the members' records say. A doped cell is one arrangement in one shape of cell, either of which can decide the sign of a change."}], "members": [{"member": "n = 0", "note": "Its own record lists a doubt.", "r²SCAN+rVV10": 2.21, "PBEsol": 1.87, "LDA": 1.84, "HSE06": 3.4, "dielectric-dependent hybrid": 3.0, "G₀W₀": 3.56}, {"member": "n = 1 in 16 formula units, Ti₁₆O₃₁S", "note": "Its own record lists a doubt.", "r²SCAN+rVV10": 1.56, "PBEsol": 1.32, "LDA": 1.23, "HSE06": 2.46, "dielectric-dependent hybrid": 2.23}, {"member": "n = 1 in 8 formula units, Ti₈O₁₅S", "note": "Its own record lists a doubt.", "r²SCAN+rVV10": 1.77, "PBEsol": 1.5, "LDA": 1.38, "HSE06": 2.69, "dielectric-dependent hybrid": 2.44}], "agreement": {"margin": 0.02, "all methods": {"on_each_member's_sign": {"agree": 3, "disagree": 0}, "on_each_pair's_order": {"agree": 3, "disagree": 0}}, "PBEsol against r²SCAN+rVV10": {"on_each_member's_sign": {"agree": 3, "disagree": 0}, "on_each_pair's_order": {"agree": 3, "disagree": 0}, "mean_difference": -0.283, "mean_absolute_difference_as_percent_of_the_mean_size": 15.3, "mean_absolute_difference_in_changes_between_members_as_percent_of_their_mean_size": 15.4}, "LDA against r²SCAN+rVV10": {"on_each_member's_sign": {"agree": 3, "disagree": 0}, "on_each_pair's_order": {"agree": 3, "disagree": 0}, "mean_difference": -0.363, "mean_absolute_difference_as_percent_of_the_mean_size": 19.7, "mean_absolute_difference_in_changes_between_members_as_percent_of_their_mean_size": 9.2}, "HSE06 against r²SCAN+rVV10": {"on_each_member's_sign": {"agree": 3, "disagree": 0}, "on_each_pair's_order": {"agree": 3, "disagree": 0}, "mean_difference": 1.0, "mean_absolute_difference_as_percent_of_the_mean_size": 54.3, "mean_absolute_difference_in_changes_between_members_as_percent_of_their_mean_size": 44.6}, "dielectric-dependent hybrid against r²SCAN+rVV10": {"on_each_member's_sign": {"agree": 3, "disagree": 0}, "on_each_pair's_order": {"agree": 3, "disagree": 0}, "mean_difference": 0.71, "mean_absolute_difference_as_percent_of_the_mean_size": 38.4, "mean_absolute_difference_in_changes_between_members_as_percent_of_their_mean_size": 18.5}}}]}